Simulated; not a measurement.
{"formula": "Mn2P2O7", "space_group": "C2/m", "property": "relaxed structure and ground state", "method": {"name": "PBE+U (U = 3.9 eV on Mn)", "program": "dft", "in_general": "The crystal is relaxed with density functional theory in a plane-wave PAW code, using PBE+U, with spin. That is PBE, a GGA functional, with Dudarev's U of 2.4 eV on V, 2.8 eV on Cr, 3.9 eV on Mn, 3.5 eV on Fe, 3.32 eV on Co, 6.2 eV on Ni, 4.38 eV on Mo and 6.2 eV on W. DFT starts from a learned potential's guess (PET-MAD or PET-OMat) where that lies near the starting structure, and from the starting structure too where the guess goes far. A few collinear magnetic orders are tried wherever a moment survives, and the relaxation keeps the starting symmetry unless such an order, or an order of the orbitals, lowers it. All this is at 0 K, for perfectly ordered crystals, without zero-point energy, spin–orbit coupling or long-range dispersion forces. Each U acts on the metal's d orbitals, made orthogonal to its neighbours' orbitals. The values are those that Wang et al. use (2021, Sci. Rep. 11, 15496), but we refitted V's, Cr's and Fe's to measured enthalpies, since theirs act on other orbitals and are too strong on these. With a U the d electrons can settle in several states, so the DFT code searches for the lowest within the cell. Where its orbitals have less symmetry than the crystal, the atoms are free to follow.", "caveats": ["The reference energies of O₂, F₂, Cl₂ and each metal with a U, and most values of U, were fitted to measured formation enthalpies, which may have included this crystal's."]}, "structure": {"cell": {"a": 6.746, "b": 8.726, "c": 4.609, "beta": 102.89}, "sites": [["Mn", "4g", 0, 0.3091, 0], ["P", "4i", 0.2153, 0, 0.4083], ["O", "2c", 0, 0, 0.5], ["O", "4i", 0.3725, 0, 0.7066], ["O", "8j", 0.2243, 0.1466, 0.2262]], "relaxed_in": "PBE+U (U = 3.9 eV on Mn)", "starting_structure": "a calculated one from the Materials Project", "before_relaxation": {"space_group": "C2/m", "cell": {"a": 6.617, "b": 8.546, "c": 4.537, "beta": 102.53}, "sites": [["Mn", "4g", 0, 0.3089, 0], ["P", "4i", 0.2167, 0, 0.4089], ["O", "2c", 0, 0, 0.5], ["O", "4i", 0.3733, 0, 0.7079], ["O", "8j", 0.2259, 0.1477, 0.2252]]}}, "values": {"volume_Å3_per_atom": 12.02, "density_g_per_cm3": 3.56, "formation_energy_eV_per_atom": -2.493, "band_gap_eV": 4.04, "least_direct_gap_eV": 4.14, "magnetic_order": "antiferromagnetic", "net_spin_moment_μB_per_formula_unit": 0.0, "largest_atomic_spin_moment_μB": 4.27}, "notes_on_the_results": {"notes": ["Relaxed Mn₂P₂O₇: space group C2/m, 11 atoms in the primitive cell, 12.02 Å³ per atom, 3.56 g/cm³", "Neighbours: Mn has 6 O (2 at 2.16, 2 at 2.20 and 2 at 2.36 Å). P has 4 O (3 at 1.54 and 1 at 1.60 Å). O1 has 2 P at 1.60 Å (180° apart). O2 has 1 P at 1.54 Å and 2 Mn at 2.20 Å. O3 has 1 P at 1.54 Å and 2 Mn at 2.16 and 2.36 Å. The shortest Mn–Mn distance is 3.33 Å.", "Formation energy: −2.493 eV per atom, from Mn's fitted energy, black P (space group Cmce; measured enthalpies start from red P or else from white P, which lies higher) and O₂'s fitted energy.", "Magnetism: antiferromagnetic, with no net moment. Spins are opposed in all of the Mn–Mn pairs at 3.33 Å and in none at 3.53 Å. The spins form alternating (011) layers, 2.0 Å apart. The moments within atomic spheres, whose radii are about 0.4 of each atom's shortest bond and so grow with it, are Mn ±4.27 μB.", "This is the lowest state found from 12 collinear starts. On the structure relaxed from parallel spins, rougher runs with fewer k-points give the states these energies in meV per Mn, by the share of Mn–Mn pairs that are opposed: this order (all at 3.33 Å, none at 3.53 Å and none at 4.61 Å), −3.4; all at 3.33 Å, all at 3.53 Å and all at 4.61 Å, −3.4; all at 3.33 Å, all at 3.53 Å and none at 4.61 Å, −2.8; all at 3.33 Å, none at 3.53 Å and all at 4.61 Å, −2.4; parallel, 0. With the full k-points, and relaxed only where that promised a gain, this state lies 3.4 meV per Mn below parallel spins. This order promised next to none, so its structure is the one to which the parallel start relaxed. The list leaves out further states, from −2.3 up.", "Occupations of the d shells' natural orbitals, out of 1 for each spin, with U = 3.9 eV on Mn: Mn, majority 1.00 × 3, 0.99 × 2 and minority 0.08, 0.06, 0.02 × 3.", "Band gap (PBE+U): 4.04 eV, indirect. The least direct gap is 4.14 eV. That is in the zone of the magnetic cell, which is twice as large as the crystal's primitive cell and folds its bands."]}, "run_times": {"this_calculation": ["PBE+U single point, 15 runs (spin-polarised): from 4 s (11 atoms, 48 k-points, light settings) to 15 s (22 atoms, 32 k-points, light settings) on 4 vCPUs, summing to 2.4 min.", "PBE+U single point (22 atoms, 144 k-points, spin-polarised): 24 s on 16 vCPUs (Intel Xeon).", "PBE+U relaxation (11 atoms, 80 k-points, spin-polarised, 7 steps): 12 s on 4 vCPUs (Intel Xeon).", "PBE+U single point with band energies, 2 runs (22 atoms, 144 k-points, spin-polarised): 13 s (bands at 10 k-points) and 16 s (bands at 86 k-points) on 16 vCPUs.", "Together these used 25 vCPU-minutes."]}}